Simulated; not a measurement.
{"formula": "K2Be2AmF8", "space_group": "R-3m", "property": "magnetic ground state among collinear orders", "method": {"name": "r²SCAN", "program": "dft", "known_error": "On compounds of Ce, Yb and the actinides in our tests, it told rightly whether a magnet has a net moment or is an antiferromagnet in 29 of 41, and gave moments to 30 of 43 that have no magnetic order."}, "notes": ["The moments are spins alone, and a site's is that within a sphere whose radius is about 0.4 of its atom's shortest bond.", "The values with spin–orbit coupling rest on a further run, with no atom moved and the spins started along c. All the others leave it out.", "Nearly all the compounds of Am from which the hull is built are copies of like elements' compounds, so a missing competing phase is likelier than usual.", "In our tests against measurement, r²SCAN bound trivalent americium too weakly, by about 0.8 eV for each Am atom, and tetravalent by 0.4. So it can make americium divalent where it really isn't.", "r²SCAN puts the filled 5f levels of americium too high and the empty ones too low, so the real gap may be much wider than r²SCAN's, as it was by 1.5 to 2 eV in our tests of three dioxides.", "The ground state's two gaps alone don't show whether spin–orbit coupling has inverted the bands.", "With spin–orbit coupling a gap in r²SCAN is usually too narrow, unless the bands are inverted, so it needn't be nearer the real one than the gap without."], "caution": "Some of these results are doubtful; see the notes after them.", "values": {"magnetic_order": "ferromagnetic", "kind_of_order_is_decided_in_this_method": false, "net_moment_μB_per_formula_unit": 7.0, "magnetisation_T": 0.47, "site_moments_μB": {"Am": 6.43}, "with_spin_orbit": {"sizes_of_spin_moments_μB": {"Am": 6.27}, "net_spin_moment_μB_per_formula_unit": 6.87}, "without_it_on_the_same_k_points": {"sizes_of_spin_moments_μB": {"Am": 6.43}, "net_spin_moment_μB_per_formula_unit": 7.0}, "list_of_orders": [{"order": "parallel spins", "energy_meV_per_magnetic_atom": 0}, {"order": "spins opposed in none of the Am–Am pairs at 5.39 Å and all at 7.53 Å", "energy_meV_per_magnetic_atom": 0.2}, {"order": "spins opposed in 2/3 of the Am–Am pairs at 5.39 Å and 1/3 at 7.53 Å", "energy_meV_per_magnetic_atom": 0.7}, {"order": "spins opposed in 2/3 of the Am–Am pairs at 5.39 Å and 2/3 at 7.53 Å", "energy_meV_per_magnetic_atom": 0.9}]}, "structure": {"cell": {"a": 5.393, "c": 20.58}, "sites": [["K", "6c", 0, 0, 0.2025], ["Be", "6c", 0, 0, 0.4042], ["Am", "3a", 0, 0, 0], ["F", "6c", 0, 0, 0.329], ["F", "18h", 0.1566, 0.8434, 0.5711]], "relaxed_in": "r²SCAN", "starting_structure": "a guess, made by putting other elements into another crystal's structure, with its cell estimated from like compounds, by learned potentials and a fit to DFT's volumes"}, "ground_state": {"method": "r²SCAN", "program": "dft", "energy_above_hull_meV_per_atom": 0}, "notes_on_the_results": {"notes": ["By their coarse meshes of k-points, the list's energies can be several meV off.", "The lowest orders that were compared lie within 1 meV per magnetic atom of each other, so in this method the crystal would order only below about 10 K, if at all, unless other pairs of spins couple more strongly.", "The magnetic order is undecided, since the lowest states are too close to rank with confidence. One of them has opposed spins and no net moment, and the values are for another.", "This is the lowest state found from four collinear starts. The list's distances and energies, per Am, are from rougher runs with fewer k-points, on the structure relaxed from parallel spins. With the full k-points, and relaxed only where that promised a gain, the best other state lies within 0.1 meV per Am of it. The gap depends on the order: in r²SCAN and on the same k-points, another state, with opposed spins and no net moment, has a gap that is 0.15 eV wider. In the rougher runs, an opposed order at +0.7 meV per Am has a gap in r²SCAN that is 0.25 eV wider than parallel spins'."]}}